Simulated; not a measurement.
{"formula": "Sr3Hf2O7", "space_group": "I4/mmm", "property": "point defect", "of": {"defect": "O vacancy", "site": ["O", "2b", 0, 0, 0.5]}, "method": {"name": "r²SCAN supercell at one k-point, searched from several starting structures in PBEsol, corrected for its size, and set against HSE06's band edges", "program": "VASP 6.6.1, with our DFT code for the band edges and the permittivity, and pydefect 0.10.1 for the correction", "known_error": "Seven anion vacancies' levels were 0.6 eV from measured ones on average; formation energies were 0.5 eV off for Schottky and Frenkel pairs, nearly all in halides, and a like calculation of neutral oxygen vacancies was 0.8 eV off."}, "notes": ["Charges from +2 to 0 were calculated, in a supercell of 108 atoms whose images lie 12.3 Å apart. There, at one mean-value k-point, away from Γ, VASP relaxed nine defect structures with PBEsol, and then, with r²SCAN, the best at each charge that the defect held. A relaxation stops, often at its first step in the second functional, once it is predicted to gain under 4 meV more in the first or 8 meV in the second, and that gain is counted. One that runs out of steps may have up to 50 meV left. The size correction (after Kumagai and Oba) uses a static permittivity of 22 to 146 by axis. Of three sites it is on the one that is lowest at a charge of +2, by 0.33 and 0.46 eV in PBEsol. Its other charges were started only there, and on another site its levels may differ.", "The band edges are HSE06's, by our DFT code, 5.3 eV apart. Aligned by the mean electrostatic potential, HSE06's valence-band top lies 0.69 eV below r²SCAN's, and its conduction-band bottom 0.33 eV above r²SCAN's, whose gap is 4.24 eV with the supercell's settings. These values leave out spin–orbit coupling, which narrows the ground state's gap by 0.02 eV. Unless it is said below, a deep level stays put while those edges move, so its depth changes by that edge's shift.", "The remaining notes are on the crystal's structure and ground state.", "The gap in r²SCAN is typically 20 to 30% too narrow, by our tests."], "caution": "Some of these results are doubtful; see the notes after them.", "structure": {"cell": {"a": 4.108, "c": 20.902}, "sites": [["Sr", "2a", 0, 0, 0], ["Sr", "4e", 0, 0, 0.1865], ["Hf", "4e", 0, 0, 0.4004], ["O", "2b", 0, 0, 0.5], ["O", "4e", 0, 0, 0.3014], ["O", "8g", 0, 0.5, 0.0979]], "relaxed_in": "r²SCAN", "starting_structure": "a calculated one from the Alexandria database"}, "values": {"stable_charges": null, "transition_levels": null, "formation_energy_with_fermi_level_at_valence_band_top_eV": null, "formation_energy_with_fermi_level_in_mid_gap_eV": null}, "ground_state": {"method": "r²SCAN", "program": "our DFT code", "energy_above_hull_meV_per_atom": 27, "magnetic_order": "none"}, "notes_on_the_results": {"notes": ["The defect's levels aren't settled, since the perfect crystal itself gains by the distortion that the defect sets off.", "What follows is what came out all the same, and none of it is settled. Started from the distortion around one of the defect's states, the perfect supercell falls by 0.88 eV in PBEsol, and each state's energy may hold a gain of that kind. As the Fermi level rises through the gap, the defect's charge goes from +2 to +1, then 0. (+2/+1) lies 3.73 eV above the valence-band top and 1.54 eV below the conduction-band bottom. (+1/0) lies 4.22 eV above the valence-band top and 1.04 eV below the conduction-band bottom.", "At a charge of +2, its 2 nearest Hf (at first 2.08 Å away) move about 0.05 Å outwards. At a charge of +1, with one unpaired electron and 47% of the atoms' spin on two Hf, its 2 nearest Hf (at first 2.08 Å away) move about 0.05 Å outwards. At a charge of 0, its 2 nearest Hf (at first 2.08 Å away) move about 0.05 Å inwards.", "Formation energy, not settled: −2.33 eV with the Fermi level in mid-gap (−7.60 eV at the valence-band top and 0.36 eV at the conduction-band bottom), under the conditions of growth that favour the defect most, with a chemical potential, counted from the element at 0 K, of −5.95 eV for O, in equilibrium with elemental Sr and solid SrO from the Materials Project. Under the conditions that favour it least, it costs 4.85 eV more. Where the energy is below zero, the defect would form until it had moved the Fermi level. These energies put the crystal 27 meV per atom above its competing phases of other formulas, which is within the functional's error, so it is taken as level with them, which narrows the chemical potentials' range or fixes them.", "At a charge of +1 the defect can capture a hole from the valence-band top, which frees 3.73 eV. Its luminescence isn't settled, since its levels aren't, so these numbers are only for information. The atoms then move, by 11.1 amu^½ Å in mass-weighted distance, and give 1.29 eV to phonons, so the emission peaks at 2.44 eV. Of that relaxation, 0.47 eV is the correction for the cell's size, mostly for the ions' polarisation beyond it. The motion and its forces are only those within the cell. By the forces that set off that motion, the phonons' mean energy is 48 meV, and so the Huang–Rhys factor is 27. That makes the band 0.59 eV wide at half its height in the cold, and 0.69 eV at 300 K. The two states' parabolas cross 1.1 eV up, which is the classical barrier to capture without light. Any error in HSE06's gap passes into these energies.", "No run was made at a negative charge, since the search stops where PBEsol shows no level of the defect's own for more electrons, so such a state isn't ruled out.", "The remaining notes are on the crystal's structure and ground state.", "Another structure of this formula, one from the Materials Project in space group Ccce, lies 15 meV per atom below the crystal."]}, "run_times": {"this_property": ["Our DFT code, r²SCAN single point (12 atoms, 64 k-points): 5 s on 4 vCPUs (Intel Xeon).", "Our DFT code, HSE06 single point with band energies (12 atoms, 49 k-points, bands at 2 k-points): 27 s on 16 vCPUs (AMD EPYC).", "Our DFT code, r²SCAN single point with band energies (12 atoms, 147 k-points, bands at 4 k-points): 9 s on 4 vCPUs (Intel Xeon).", "Our DFT code, r²SCAN DFPT Γ-point phonons, permittivity and Born charges with their ground state (12 atoms, 64 k-points, further k-points of its own for the field's response): 26 s on 16 vCPUs (AMD EPYC).", "pydefect, finite-size charge corrections, 10 runs: 2 to 4 s each on 4 vCPUs (AMD EPYC), summing to 26 s.", "Its runs, timed or not, include those on the perfect crystal, and any on an element, but not those behind its hull of competing phases."]}}